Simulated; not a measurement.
{"formula": "Nb3Co3Ir2", "space_group": "Pmmm", "property": "Mössbauer parameters", "of": {"nucleus": "193Ir"}, "method": {"name": "r²SCAN", "program": "dft", "known_error": "These runs use the DFT code's usual PAW data, as the ground state did."}, "notes": ["The hyperfine field rests on the calculated magnetic order, leaves out its orbital and dipolar parts, which can be as large, and isn't given as a value. It has hardly been tested at this nucleus, and may be several times off.", "Spin–orbit coupling is left out, which can move the gradients at and beside Ir. In our tests it moved some heavy elements' by next to nothing, and Bi's in Bi₂Se₃ by over half.", "The gradients are those of the magnetic state, whose order, uneven filling of the orbitals or slight distortion can give a site a gradient or an asymmetry that the structure's symmetry forbids.", "The remaining notes are on the crystal's structure and ground state.", "r²SCAN puts the magnetic metals Cr, Fe and Co too low in energy beside many of their compounds, so one that has been made can seem unstable, most of all where that element is among its competing phases.", "r²SCAN can give a metal moments that are too large, or that the real one lacks, and can choose the wrong order."], "caution": "The crystal's structure or ground state is in some doubt; see the notes after the results.", "values": {"sites": {"Ir": {"isomer_shift_mm_per_s": 1.62, "quadrupole_splitting_mm_per_s": 1.06, "Vzz_1e21_V_per_m2": 6.25, "asymmetry": 0.8, "Vzz_axis": "at 76° to its shortest bond (to Co)", "contact_hyperfine_field_T": null}}}, "structure": {"cell": {"a": 3.739, "b": 3.839, "c": 7.891}, "sites": [["Nb", "1a", 0, 0, 0], ["Nb", "2r", 0, 0.5, 0.2747], ["Co", "1c", 0, 0, 0.5], ["Co", "1f", 0.5, 0.5, 0], ["Co", "1h", 0.5, 0.5, 0.5], ["Ir", "2s", 0.5, 0, 0.267]], "relaxed_in": "r²SCAN", "starting_structure": "a calculated one from the Alexandria database"}, "ground_state": {"method": "r²SCAN", "program": "dft", "energy_above_hull_meV_per_atom": 81, "magnetic_order": "antiferromagnetic", "kind_of_order_is_decided_in_this_method": false}, "notes_on_the_results": {"notes": ["The parameters are for atoms at rest. Velocities are for the γ ray of 73 keV. The splitting has the sign of eQVzz, for the ground level's tabulated quadrupole moment Q of +751 mb (Stone, IAEA, INDC(NDS)-0833, 2021).", "At Ir the calculation gives a contact hyperfine field of zero.", "By Löwdin's projections in the DFT code, Ir's d orbitals hold 7.94 electrons, and dxy + dx²−y² − (dxz + dyz)/2 − dz² is −0.01, with z along the axis of Vzz. These counts move charge from anions to cations, so they compare only between sites with like neighbours, and to about 0.03 electron. A positive imbalance makes Vzz more positive, but uneven p orbitals, which aren't counted, often outweigh it.", "The isomer shift is against Ir metal, from the density at the nucleus by a straight line that is fitted to the measured shifts of 7 sites. So few sites make the known error itself unsure, and five of them are complex ions, which we calculated in salts of our own choice.", "The remaining notes are on the crystal's structure and ground state.", "In its magnetic order, a distortion strains the crystal by up to 0.3%, which is averaged out in the structure that is given."]}, "run_times": {"this_property": ["r²SCAN single point with electric field gradients (16 atoms, 810 k-points, spin-polarised): 7.8 min on 16 vCPUs (Intel Xeon).", "r²SCAN single point with electric field gradients on a coarser k-mesh as a check (16 atoms, 392 k-points, spin-polarised): 5.5 min on 16 vCPUs (Intel Xeon).", "r²SCAN single point (16 atoms, 400 k-points, spin-polarised): 1.9 min on 16 vCPUs (AMD EPYC).", "Together these used 4.1 vCPU-hours."]}}